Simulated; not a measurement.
{"formula": "CuAu2Zn", "space_group": "P4/mmm", "property": "Mössbauer parameters", "of": {"nucleus": "197Au"}, "method": {"name": "r²SCAN", "program": "dft", "known_error": "Those of linear gold(I) were 11 to 38% too small, and those of square-planar gold(III) up to 1.9 mm/s off, most of all where the measured one is near zero."}, "notes": ["Spin–orbit coupling is left out, which can move the gradients at and beside Au. In our tests it moved some heavy elements' by next to nothing, and Bi's in Bi₂Se₃ by over half."], "values": {"sites": {"Au": {"isomer_shift_mm_per_s": null, "quadrupole_splitting_mm_per_s": -1.03, "Vzz_1e21_V_per_m2": -9.18, "asymmetry": 0.6, "Vzz_axis": "at right angles to c"}}}, "structure": {"cell": {"a": 4.152, "c": 3.491}, "sites": [["Cu", "1a", 0, 0, 0], ["Au", "2e", 0, 0.5, 0.5], ["Zn", "1c", 0.5, 0.5, 0]], "relaxed_in": "r²SCAN", "starting_structure": "a calculated one from the Open Quantum Materials Database"}, "ground_state": {"method": "r²SCAN", "program": "dft", "energy_above_hull_meV_per_atom": 0, "magnetic_order": "none"}, "notes_on_the_results": {"notes": ["The parameters are for atoms at rest. Velocities are for the γ ray of 77.3 keV. The splitting has the sign of eQVzz, for the ground level's tabulated quadrupole moment Q of +547 mb (Stone, IAEA, INDC(NDS)-0833, 2021).", "At Au the isomer shift comes out as +1.67 mm/s.", "By Löwdin's projections in the DFT code, Au's d orbitals hold 9.78 electrons, and dxy + dx²−y² − (dxz + dyz)/2 − dz² is 0.00, with z along the axis of Vzz. These counts move charge from anions to cations, so they compare only between sites with like neighbours, and to about 0.03 electron. A positive imbalance makes Vzz more positive, but uneven p orbitals, which aren't counted, often outweigh it.", "The isomer shift is against a source in Pt, from the density at the nucleus by a straight line that is fitted to the measured shifts of 12 sites. It misses those by nearly a fifth of their range, so the shift isn't given as a value."]}, "run_times": {"this_property": ["r²SCAN single point with electric field gradients (4 atoms, 15,884 k-points): 2.8 min on 4 vCPUs (Intel Xeon).", "r²SCAN single point with electric field gradients on a coarser k-mesh as a check (4 atoms, 6,272 k-points): 24 s on 4 vCPUs (Intel Xeon).", "r²SCAN single point (4 atoms, 3,328 k-points): 27 s on 4 vCPUs (AMD EPYC).", "Together these used 14 vCPU-minutes."]}}